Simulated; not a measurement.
{"formula": "V12RhGa3", "space_group": "Pmmm", "property": "electric field gradients and quadrupole couplings", "method": {"name": "r²SCAN", "program": "dft", "known_error": "In our tests on 74 crystals, none a known magnet or with a U, 83 quadrupole couplings lay typically 10% from the measured ones, but small ones can be far off, and in four salts with nearly degenerate d orbitals Fe's Mössbauer splittings were mostly 1.6 to 3 times too large."}, "notes": ["The gradients are for atoms at rest. Vzz is the tensor's principal value of largest size. A coupling is the size of eQVzz/h, for the isotope's tabulated quadrupole moment Q (Stone, IAEA, INDC(NDS)-0833, 2021). A site's number counts its element's sites in the structure's order.", "The gradients are those of the magnetic state, whose order, uneven filling of the orbitals or slight distortion can give a site a gradient or an asymmetry that the structure's symmetry forbids. Where it makes a site's atoms differ, the largest is given. An NQR line leaves out the hyperfine field of that order, which would split it."], "caution": "Some of these results are doubtful; see the notes after them.", "structure": {"cell": {"a": 4.743, "b": 4.77, "c": 9.531}, "sites": [["V", "2i", 0.252, 0, 0], ["V", "2j", 0.2513, 0, 0.5], ["V", "2r", 0, 0.5, 0.1196], ["V", "2r", 0, 0.5, 0.369], ["V", "4v", 0.5, 0.2546, 0.249], ["Rh", "1f", 0.5, 0.5, 0], ["Ga", "1h", 0.5, 0.5, 0.5], ["Ga", "2q", 0, 0, 0.2505]], "relaxed_in": "r²SCAN", "starting_structure": "a calculated one from the Alexandria database"}, "values": {"sites": {"V1": {"Vzz_1e21_V_per_m2": -2.49, "asymmetry": 0.03, "isotope": "51V", "quadrupole_coupling_size_MHz": 3.13, "highest_NQR_line_MHz": 0.67}, "V2": {"Vzz_1e21_V_per_m2": 3.63, "asymmetry": 0.05, "isotope": "51V", "quadrupole_coupling_size_MHz": 4.56, "highest_NQR_line_MHz": 0.976}, "V3": {"Vzz_1e21_V_per_m2": -3.1, "asymmetry": 0.89, "isotope": "51V", "quadrupole_coupling_size_MHz": 3.9, "highest_NQR_line_MHz": 0.765}, "V4": {"Vzz_1e21_V_per_m2": -0.93, "asymmetry": 0.4, "isotope": "51V", "quadrupole_coupling_size_MHz": 1.17, "highest_NQR_line_MHz": 0.248}, "V5": {"Vzz_1e21_V_per_m2": 1.97, "asymmetry": 0.74, "isotope": "51V", "quadrupole_coupling_size_MHz": 2.48, "highest_NQR_line_MHz": 0.5}, "Rh": {"Vzz_1e21_V_per_m2": 0.64, "asymmetry": 0.3}, "Ga1": {"Vzz_1e21_V_per_m2": 0.55, "asymmetry": 0.34, "Vzz_axis": "towards a neighbouring V", "isotope": "69Ga", "quadrupole_coupling_size_MHz": 2.27, "highest_NQR_line_MHz": 1.16}, "Ga2": {"Vzz_1e21_V_per_m2": 0.46, "asymmetry": 0.62, "Vzz_axis": "towards a neighbouring V", "isotope": "69Ga", "quadrupole_coupling_size_MHz": 1.9, "highest_NQR_line_MHz": 1.01}}}, "ground_state": {"method": "r²SCAN", "program": "dft", "energy_above_hull_meV_per_atom": 24, "magnetic_order": "antiferromagnetic"}, "notes_on_the_results": {"notes": ["By Löwdin's projections, Ga1's p orbital along the axis of Vzz holds 0.98 electrons, and the two across it 0.98 each on average; Ga2's p orbital along the axis of Vzz holds 0.97 electrons, and the two across it 0.98 each on average. These counts move charge from anions to cations, so they compare only between sites with like neighbours, and to about 0.03 electron. In our tests an imbalance of under 0.2 electron followed the gradient poorly.", "At V1, V2, V3, V4, V5 and Rh, a coarser mesh of k-points may change the gradient by up to a quarter, or by 0.04 × 10²¹ V/m² where it is small.", "Where the asymmetry is near 1, Vzz's sign and axis say little.", "The remaining notes are on the crystal's structure and ground state.", "DFT often gives a metal weak moments that the real one lacks, so this one's may not be real.", "In its magnetic order, a distortion strains the crystal by up to 0.5% and shifts atoms by up to 0.05 Å, which is averaged out in the structure that is given."]}, "run_times": {"this_property": ["r²SCAN single point with electric field gradients, 2 runs (16 atoms, spin-polarised): 5.7 min (448 k-points) and 7.5 min (900 k-points) on 16 vCPUs (AMD EPYC).", "r²SCAN single point (16 atoms, 448 k-points, spin-polarised): 6.7 min on 16 vCPUs (AMD EPYC).", "Together these used 5.3 vCPU-hours."]}}